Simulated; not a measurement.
{"formula": "Mn(OH)2", "space_group": "P-3m1", "property": "magnetic ground state among collinear orders", "method": {"name": "r²SCAN+U+rVV10 (U = 1.7 eV on Mn)", "program": "dft", "known_error": "On oxides and halides with a U in our tests, it told rightly whether a magnet has a net moment or is an antiferromagnet in 158 of 184, missed measured ordered moments by 0.3 μB on average, and gave an order to 10 of 11 that really have none. Its competing phases and elements may have used one too. Put on one zero, their energies agreed within 0.13 meV per atom in nine of ten, but about one magnetic run in fifty ended in another state."}, "notes": ["The moments are spins alone, and a site's is that within a sphere whose radius is about 0.4 of its atom's shortest bond.", "In our tests on oxides of divalent Mn or Ni, the gap in r²SCAN with a U was mostly too narrow, by up to 1.8 eV.", "The nearest spins form triangles, whose three spins can't all be opposed. So a non-collinear order, which this search leaves out, may be lower."], "caution": "Some of these results are doubtful; see the notes after them.", "values": {"magnetic_order": "antiferromagnetic", "kind_of_order_is_decided_in_this_method": true, "net_moment_μB_per_formula_unit": 0.0, "site_moments_μB": {"Mn": [4.29, -4.29]}, "list_of_orders": [{"order": "the ground state's order (spins opposed in 2/3 of the Mn–Mn pairs at 3.32 Å, all at 4.59 Å and 1/3 at 5.75 Å)", "energy_meV_per_magnetic_atom": -2.7}, {"order": "spins opposed in 2/3 of the Mn–Mn pairs at 3.32 Å, none at 4.59 Å and 1/3 at 5.75 Å", "energy_meV_per_magnetic_atom": -2.2}, {"order": "spins opposed in 2/3 of the Mn–Mn pairs at 3.32 Å, none at 4.59 Å and 2/3 at 5.75 Å", "energy_meV_per_magnetic_atom": -1.6}, {"order": "spins opposed in 2/3 of the Mn–Mn pairs at 3.32 Å, all at 4.59 Å and 2/3 at 5.75 Å", "energy_meV_per_magnetic_atom": -1.6}, {"order": "parallel spins", "energy_meV_per_magnetic_atom": 0}]}, "structure": {"cell": {"a": 3.316, "c": 4.593}, "sites": [["Mn", "1a", 0, 0, 0], ["O", "2d", "1/3", "2/3", 0.2344], ["H", "2d", "1/3", "2/3", 0.4444]], "relaxed_in": "r²SCAN+U+rVV10 (U = 1.7 eV on Mn)", "starting_structure": "a calculated one from the Materials Project"}, "ground_state": {"method": "r²SCAN+U+rVV10", "program": "dft", "energy_above_hull_meV_per_atom": 0}, "notes_on_the_results": {"notes": ["By their coarse meshes of k-points, the list's energies can be several meV off.", "Spins are opposed in 2/3 of the Mn–Mn pairs at 3.32 Å and in all at 4.59 Å.", "This is the lowest state found from six collinear starts. The list's distances and energies, per Mn, are from rougher runs with fewer k-points, on the structure relaxed from parallel spins. With the two compared states relaxed and with the full k-points, this state lies 2.9 meV per Mn below parallel spins. The list leaves out further states, from −0.6 up."]}}